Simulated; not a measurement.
{"formula": "Pd5TlAs", "space_group": "P4/mmm", "property": "Raman spectrum", "method": {"name": "harmonic modes at Γ, from force constants by perturbation theory in r²SCAN", "program": "The DFT code, with our own scripts for the modes and their symmetries", "known_error": "In our tests on 8 metals, half of 23 measured Raman lines were met within 2.1%, but three were 13 to 15% off."}, "notes": ["The lines' areas aren't calculated.", "The k-points can move a metal's low modes far: in our tests a denser mesh raised one by half in one metal, and made a large imaginary one real in another.", "The vibrations are calculated without spin–orbit coupling, which can shift them with such heavy atoms."], "caution": "Some of these results are doubtful; see the notes after them.", "structure": {"cell": {"a": 4.03, "c": 7.114}, "sites": [["Pd", "1a", 0, 0, 0], ["Pd", "4i", 0, 0.5, 0.2928], ["Tl", "1c", 0.5, 0.5, 0], ["As", "1b", 0, 0, 0.5]], "relaxed_in": "r²SCAN", "starting_structure": "a calculated one from the Materials Project"}, "values": {"lines_allowed_by_symmetry": 4, "strongest_line_cm-1": null, "strongest_line_percent_of_area": null, "strongest_line_efficiency_1e-9_per_cm_per_sr": null, "total_efficiency_1e-9_per_cm_per_sr": null, "lines": [{"frequency_cm-1": 78, "symmetry": "Eg", "kinetic_energy_and_motion": "Pd 100%"}, {"frequency_cm-1": 142, "symmetry": "B1g", "kinetic_energy_and_motion": "Pd 100%"}, {"frequency_cm-1": 152, "symmetry": "A1g", "kinetic_energy_and_motion": "Pd 100%"}, {"frequency_cm-1": 175, "symmetry": "Eg", "kinetic_energy_and_motion": "Pd 100%"}], "optical_modes_by_where_symmetry_allows_them": {"Raman": "A1g + B1g + 2Eg", "infrared": "3A2u + 4Eu", "neither Raman nor infrared": "B2u"}}, "ground_state": {"method": "r²SCAN", "program": "dft", "energy_above_hull_meV_per_atom": 0, "magnetic_order": "none"}, "notes_on_the_results": {"notes": ["In r²SCAN the crystal has no gap, so any laser would be in resonance.", "A separate calculation of its harmonic spectrum, by frozen waves, found no imaginary mode at its own wavevectors."]}, "run_times": {"this_property": ["r²SCAN DFPT Γ-point phonons with their ground state (7 atoms, 720 k-points): 11 min on 16 vCPUs (Intel Xeon)."]}}